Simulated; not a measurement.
{"formula": "Sc6WSb2", "space_group": "P-62m", "property": "electric field gradients and quadrupole couplings", "method": {"name": "r²SCAN", "program": "dft", "known_error": "In our tests on 74 crystals, 83 quadrupole couplings of various elements lay typically 10% from the measured ones, and within 25% four times in five, though small ones can be far off."}, "notes": ["The gradients are for atoms at rest. Vzz is the tensor's principal value of largest size. A coupling is the size of eQVzz/h, for the isotope's tabulated quadrupole moment Q (Stone, IAEA, INDC(NDS)-0833, 2021). A site's number counts its element's sites in the structure's order.", "Spin–orbit coupling is left out, which can move the gradients at and beside W and Sb. In our tests it moved some heavy elements' by next to nothing, and Bi's in Bi₂Se₃ by over half.", "We haven't compared a gradient at W with measurement, so the known error doesn't cover it."], "caution": "Some of these results are doubtful; see the notes after them.", "structure": {"cell": {"a": 7.604, "c": 4.123}, "sites": [["Sc", "3f", 0.3949, 0, 0], ["Sc", "3g", 0.7623, 0, 0.5], ["W", "1a", 0, 0, 0], ["Sb", "2d", "1/3", "2/3", 0.5]], "relaxed_in": "r²SCAN", "starting_structure": "a calculated one from the Alexandria database"}, "values": {"sites": {"Sc1": {"Vzz_1e21_V_per_m2": -3.43, "asymmetry": 0.06, "isotope": "45Sc", "quadrupole_coupling_size_MHz": 18.2, "highest_NQR_line_MHz": 3.91}, "Sc2": {"Vzz_1e21_V_per_m2": 0.9, "asymmetry": 0.26, "isotope": "45Sc", "quadrupole_coupling_size_MHz": 4.79, "highest_NQR_line_MHz": 1.02}, "W": {"Vzz_1e21_V_per_m2": 25.9, "asymmetry": 0.0}, "Sb": {"Vzz_1e21_V_per_m2": 0.95, "asymmetry": 0.0, "Vzz_axis": "along c", "isotope": "121Sb", "quadrupole_coupling_size_MHz": 12.5, "highest_NQR_line_MHz": 3.75}}}, "ground_state": {"method": "r²SCAN", "program": "dft", "energy_above_hull_meV_per_atom": 33, "magnetic_order": "none"}, "notes_on_the_results": {"notes": ["By Löwdin's projections, Sb's p orbital along the axis of Vzz holds 1.40 electrons, and the two across it 1.39 each on average. These counts move charge from anions to cations, so they compare only between sites with like neighbours, and to about 0.03 electron. In our tests an imbalance of under 0.2 electron followed the gradient poorly.", "At Sc1, Sc2 and W, a coarser mesh of k-points may change the gradient by up to a quarter, or by 0.04 × 10²¹ V/m² where it is small."]}, "run_times": {"this_property": ["r²SCAN single point with electric field gradients (9 atoms, 2,420 k-points): 19 s on 16 vCPUs (AMD EPYC).", "r²SCAN single point with electric field gradients (9 atoms, 1,296 k-points): 40 s on 4 vCPUs (AMD EPYC).", "r²SCAN single point (9 atoms, 588 k-points): 35 s on 4 vCPUs (AMD EPYC).", "Together these used 10 vCPU-minutes."]}}